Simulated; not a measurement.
{"material": "amorphous Si₈₆Zr₁₄ oxynitride with 66% N", "family": "silicate glasses and oxynitrides", "design": {"base": "Si", "second": "Zr", "second_percent": 14, "third": null, "third_percent": 0, "fourth": null, "fourth_percent": 0, "nitrogen": 66}, "nominal_atomic_percent": {"N": 39.64, "O": 20.42, "Si": 34.35, "Zr": 5.59}, "method": "One cell of this glass, which learned potentials quenched from the melt and DFT then relaxed. One cell's values scatter about the glass's. Springs kept the hot anions from pairing. So fast a quench leaves more disorder than a real glass has, and the composition may really crystallise or unmix. VASP then calculated the cells in r²SCAN+rVV10 at one k-point, without spin. A cell counts as relaxed if no force is over 0.15 eV/Å. A learned potential proposes how the ions follow a strain or a field, and directions in which it slides are pinned. That can leave one cell's modulus a fifth too high. The moduli are Voigt's averages, an upper bound. Neighbours are counted within 1.32 times the cation's usual distance to its three nearest anions, and their means are over the cations. The mean bond length averages each kind of bond's median. The formation energy is from the elements' crystals and molecules, whose runs had their own cutoff and k-meshes, with no correction. The electrons' responses are plain r²SCAN's. The spectrum is of independent electrons on a finer mesh, with the empty bands raised by HSE06's shift. Tauc's line is fitted where α is 30,000 to 200,000 per cm, and no gap is given where it ends well below the cells' lowest transitions. The index is at 633 nm, from ε∞ in a finite field, with that spectrum's dispersion.", "check_against_measurements": {"summary": "Against measurements on dense films and bulk glasses of oxides and oxynitrides, this method's mean error, and its root-mean-square error in a change, were: density 1% low and 5% (45 cases); Young's modulus 18% low and 21% (29 cases); index 1% high and 3% (34 cases); dielectric constant κ 3% low and 37% (76 cases); Tauc gap 13% low and 23% (31 cases, and 1 with no value). Over amorphous materials of all sorts, they were 1% high and 2% for 50 bond lengths, and 1% high and 13% for 53 coordination numbers. No formation energy or thermal conductivity was compared.", "properties": {"density": {"bar": "met", "least_change_taken_as_resolved": "12%"}, "Young's modulus": {"bar": "missed, with an error in a change of 21% (23% among films), against a bar of 11% and 64% for predicting no change", "least_change_taken_as_resolved": "26%"}, "refractive index": {"bar": "missed, with an error in a change of 4.1% among films, against a bar of 3.5% and 19% for predicting no change", "least_change_taken_as_resolved": "7%"}, "dielectric constant κ": {"bar": "missed, with an error in a change of 37% (45% among films), against a bar of 15% and 90% for predicting no change", "least_change_taken_as_resolved": "57%"}, "Tauc gap": {"bar": "missed, with an error in a change of 23%, against a bar of 9% and 39% for predicting no change", "least_change_taken_as_resolved": "26%"}, "mean bond length": {"bar": "missed, with an error in a change of 2.7% among films, against a bar of 2% and 22% for predicting no change", "least_change_taken_as_resolved": "4%"}, "mean coordination number": {"bar": "missed, with an error in a change of 13% (15% among films), against a bar of 10% and 69% for predicting no change", "least_change_taken_as_resolved": "17%"}}}, "atoms_in_the_cell": {"N": 38, "O": 21, "Si": 34, "Zr": 5}, "density_g_per_cm3": 3.265, "youngs_modulus_gpa": 174.234, "mean_coordination": 4.282, "mean_bond_length_angstrom": 1.792, "formation_energy_ev_per_atom": -1.736, "static_dielectric_constant": 9.083, "refractive_index": 1.975, "tauc_gap_ev": 3.465, "bulk_modulus_gpa": 122.864, "shear_modulus_gpa": 68.941, "electronic_dielectric_constant": 3.771, "hse06_gap_between_levels_at_gamma_ev": 3.795, "failures": [], "structure_from_the_learned_potential": {"cubic_cell_side_angstrom": 10.513, "positions_angstrom": {"N": [[5.37, 2.699, 5.898], [3.698, 0.332, 6.892], [5.634, 1.142, 8.066], [2.607, 6.725, 0.776], [4.995, 9.421, 1.298], [2.963, 0.817, 9.543], [7.76, 4.96, 0.077], [6.899, 0.287, 5.546], [6.989, 7.213, 1.785], [2.547, 2.257, 4.801], [8.848, 1.969, 4.258], [2.663, 4.157, 6.29], [6.351, 8.673, 3.647], [1.817, 4.952, 9.083], [3.57, 8.176, 6.187], [0.698, 4.6, 0.737], [4.696, 0.279, 4.477], [7.045, 2.782, 9.914], [1.434, 9.711, 7.634], [9.721, 0.897, 8.99], [7.056, 0.539, 2.618], [8.247, 2.229, 6.934], [3.883, 3.225, 8.502], [5.391, 6.36, 10.229], [9.646, 3.748, 8.759], [4.133, 5.901, 7.903], [2.272, 9.618, 0.735], [7.806, 4.353, 5.327], [5.801, 7.791, 7.721], [7.302, 0.047, 10.284], [3.608, 8.467, 9.077], [5.156, 1.174, 0.378], [4.225, 4.174, 3.715], [6.839, 4.429, 7.904], [5.743, 6.1, 5.5], [5.936, 3.897, 1.821], [0.688, 1.864, 6.961], [4.372, 6.906, 2.802]], "O": [[7.716, 7.425, 9.552], [9.932, 6.279, 9.617], [1.755, 5.485, 2.967], [3.555, 2.058, 2.226], [1.96, 0.29, 2.979], [1.189, 10.016, 5.073], [9.618, 9.161, 10.142], [8.112, 9.341, 8.0], [9.164, 8.721, 3.444], [8.477, 2.674, 1.684], [8.152, 6.923, 6.824], [9.819, 0.45, 2.091], [0.086, 3.838, 5.391], [1.078, 2.868, 2.691], [2.088, 8.127, 3.274], [1.127, 8.07, 9.559], [9.539, 10.49, 6.138], [9.669, 4.52, 3.177], [10.49, 7.693, 1.434], [3.538, 4.217, 0.814], [7.918, 6.527, 4.143]], "Si": [[4.749, 7.199, 8.933], [0.62, 0.124, 6.452], [3.126, 9.268, 7.496], [7.828, 7.889, 3.24], [9.725, 2.206, 7.899], [7.449, 7.867, 7.982], [8.616, 10.161, 9.318], [2.238, 1.846, 3.184], [5.471, 8.097, 2.249], [0.171, 4.817, 9.618], [9.218, 3.664, 4.53], [2.282, 5.11, 0.253], [0.604, 4.404, 2.423], [6.261, 10.34, 4.026], [3.871, 3.367, 5.19], [8.598, 1.358, 2.652], [7.016, 6.517, 0.2], [6.271, 0.092, 1.157], [7.986, 4.039, 9.096], [4.325, 3.487, 2.137], [6.922, 3.374, 6.532], [5.312, 0.88, 6.172], [3.754, 0.076, 0.396], [8.397, 1.035, 5.698], [1.413, 3.017, 5.877], [10.277, 7.668, 10.368], [6.298, 1.268, 9.57], [4.772, 6.983, 6.556], [2.669, 6.79, 2.525], [7.457, 6.023, 5.659], [2.527, 8.159, 10.392], [7.311, 3.514, 0.969], [3.928, 1.487, 8.292], [3.009, 4.58, 7.884]], "Zr": [[5.757, 5.518, 3.458], [3.102, 9.565, 4.601], [5.318, 4.343, 9.453], [1.06, 10.429, 9.484], [0.41, 9.365, 2.621]]}}, "structure_relaxed_by_dft": {"cubic_cell_side_angstrom": 10.505, "positions_angstrom": {"N": [[5.361, 2.695, 5.899], [3.701, 0.336, 6.9], [5.624, 1.147, 8.068], [2.607, 6.716, 0.776], [4.986, 9.422, 1.31], [2.962, 0.814, 9.551], [7.781, 4.964, 0.08], [6.895, 0.281, 5.549], [6.981, 7.189, 1.791], [2.536, 2.264, 4.783], [8.847, 1.965, 4.26], [2.662, 4.158, 6.277], [6.356, 8.663, 3.637], [1.813, 4.944, 9.072], [3.57, 8.178, 6.176], [0.68, 4.599, 0.729], [4.689, 0.268, 4.48], [7.043, 2.791, 9.902], [1.438, 9.715, 7.65], [9.721, 0.897, 8.983], [7.054, 0.535, 2.628], [8.238, 2.222, 6.933], [3.873, 3.229, 8.499], [5.397, 6.337, 10.225], [9.637, 3.745, 8.74], [4.129, 5.904, 7.899], [2.264, 9.6, 0.746], [7.792, 4.344, 5.321], [5.802, 7.783, 7.721], [7.301, 0.057, 10.282], [3.608, 8.46, 9.076], [5.149, 1.178, 0.381], [4.259, 4.163, 3.712], [6.821, 4.432, 7.899], [5.737, 6.105, 5.498], [5.92, 3.911, 1.767], [0.689, 1.876, 6.954], [4.362, 6.898, 2.81]], "O": [[7.71, 7.434, 9.557], [9.919, 6.275, 9.567], [1.759, 5.46, 2.957], [3.547, 2.062, 2.228], [1.954, 0.278, 2.965], [1.222, 10.043, 5.096], [9.613, 9.157, 10.15], [8.12, 9.339, 8.002], [9.163, 8.714, 3.417], [8.47, 2.67, 1.683], [8.154, 6.922, 6.822], [9.814, 0.453, 2.08], [0.08, 3.848, 5.391], [1.056, 2.851, 2.676], [2.077, 8.11, 3.268], [1.123, 8.066, 9.54], [9.544, 10.484, 6.14], [9.647, 4.515, 3.171], [10.475, 7.654, 1.414], [3.529, 4.201, 0.799], [7.911, 6.523, 4.152]], "Si": [[4.752, 7.19, 8.937], [0.629, 0.137, 6.47], [3.123, 9.26, 7.49], [7.829, 7.873, 3.233], [9.716, 2.208, 7.889], [7.447, 7.868, 7.978], [8.615, 10.158, 9.324], [2.224, 1.837, 3.174], [5.463, 8.089, 2.252], [0.166, 4.815, 9.593], [9.203, 3.661, 4.529], [2.267, 5.106, 0.25], [0.589, 4.394, 2.412], [6.255, 10.325, 4.033], [3.869, 3.359, 5.184], [8.593, 1.357, 2.656], [7.019, 6.507, 0.203], [6.271, 0.1, 1.163], [7.981, 4.052, 9.081], [4.326, 3.483, 2.123], [6.912, 3.37, 6.537], [5.301, 0.879, 6.164], [3.749, 0.07, 0.414], [8.391, 1.029, 5.702], [1.411, 3.027, 5.864], [10.261, 7.655, 10.336], [6.293, 1.274, 9.566], [4.763, 6.982, 6.555], [2.667, 6.773, 2.52], [7.449, 6.011, 5.669], [2.519, 8.149, 10.381], [7.318, 3.518, 0.959], [3.914, 1.49, 8.296], [3.005, 4.59, 7.869]], "Zr": [[5.761, 5.523, 3.464], [3.085, 9.547, 4.575], [5.305, 4.309, 9.479], [1.063, 10.435, 9.491], [0.41, 9.346, 2.567]]}}, "run_times": ["melt and quench on the learned potential PET-MAD-S 1.6 (with VASP's single points, to correct its pressure), 6 runs (98 to 100 atoms): 4,795 to 6,872 s each on 4 vCPUs (AMD EPYC).", "r²SCAN+rVV10 relaxation in VASP, 6 runs (98 to 100 atoms): 210 to 753 s each on 16 vCPUs (AMD EPYC, Intel Xeon).", "r²SCAN response to a field in VASP, 4 runs (98 to 100 atoms): 608 to 1,506 s each on 16 vCPUs (AMD EPYC, Intel Xeon).", "r²SCAN+rVV10 force constants in VASP, 4 runs (98 to 100 atoms): 392 to 636 s each on 16 vCPUs (AMD EPYC, Intel Xeon).", "r²SCAN+rVV10 elastic constants in VASP, 6 runs (98 to 100 atoms): 436 to 1,231 s each on 16 vCPUs (AMD EPYC, Intel Xeon).", "HSE06 levels in VASP, 4 runs (98 to 100 atoms): 84 to 154 s each on 16 vCPUs (AMD EPYC, Intel Xeon).", "r²SCAN optical spectrum in VASP, 4 runs (98 to 100 atoms): 380 to 672 s each on 16 vCPUs (AMD EPYC, Intel Xeon)."]}